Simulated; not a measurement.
{"formula": "LaYBi2", "space_group": "R-3m", "property": "relaxed structure and formation energy", "method": {"name": "r²SCAN+rVV10", "program": "our DFT code", "known_error": "On compounds with a large volume per atom in our tests, it missed measured formation enthalpies by 0.06 eV per atom and volumes by 1.7% on average. Its competing phases and elements may have used one too. Put on one zero, their energies agreed within 0.13 meV per atom in nine of ten, but about one magnetic run in fifty ended in another state."}, "notes": ["A learned potential took the relaxation's first steps, and DFT finished it. No distortion of lower symmetry was looked for, except any that an order of spins or orbitals brings, so the crystal may be unstable against one.", "The values with spin–orbit coupling rest on a further run, with no atom moved. All the others leave it out. In our tests on six compounds, our DFT code and VASP differed by 0.01 eV per atom on average in the coupling's effect on the formation energy.", "The hull is built from a list of measured and predicted phases of these elements, in the same method. Most of those were relaxed by a learned potential and then loosely by DFT, which in a few left the potential's cell as it was.", "In our tests the cohesive energies of 22 transition metals missed by 0.4 eV per atom on average, and a compound carries its elements' errors in proportion.", "Without spin–orbit coupling, which lowers free atoms of Tl, Pb, Bi and Po, the cohesive energy is too high.", "The states at the Fermi level are averaged over about 0.1 eV.", "The formation energy is relative to double hcp La, hcp Y (ferromagnetic in r²SCAN+rVV10, unlike the real metal; the moments lower that metal by about 40 meV per Y atom) and rhombohedral Bi.", "Our list of phases has no other structure of this formula, so none was compared."], "structure": {"cell": {"a": 4.573, "c": 22.327}, "sites": [["La", "3a", 0, 0, 0], ["Y", "3b", 0, 0, 0.5], ["Bi", "6c", 0, 0, 0.2458]], "relaxed_in": "r²SCAN+rVV10", "before_relaxation": {"source": "a calculated one from the Alexandria database", "space_group": "R-3m", "cell": {"a": 4.605, "c": 22.412}, "sites": [["La", "3a", 0, 0, 0], ["Y", "3b", 0, 0, 0.5], ["Bi", "6c", 0, 0, 0.246]]}}, "values": {"formation_energy_eV_per_atom": -1.218, "energy_above_hull_meV_per_atom": 5, "cohesive_energy_eV_per_atom": 4.63, "band_gap_eV": 0.0, "states_at_fermi_level_per_eV_per_atom": 0.11, "unenhanced_sommerfeld_coefficient_mJ_per_K2_per_mol_of_atoms": 0.25, "density_g_per_cm3": 7.96, "volume_Å3_per_atom": 33.7, "magnetic_order": "none", "formation_energy_with_spin_orbit_eV_per_atom": -1.205, "band_gap_with_spin_orbit_eV": 0.0, "states_at_fermi_level_with_spin_orbit_per_eV_per_atom": 0.15, "dimensions_of_bonding": 3, "is_polar": false, "nearest_neighbours_Å": {"Y–Bi": 3.18, "La–Bi": 3.29}, "neighbours": {"La": "6 Bi at 3.29 Å [octahedron]", "Y": "6 Bi at 3.18 Å [octahedron]", "Bi": "3 Y at 3.18 Å and 3 La at 3.29 Å"}, "lowest_mixture_of_other_formulas": [{"formula": "LaBi", "space_group": "Fm-3m", "share_of_atoms": 0.5, "formation_energy_eV_per_atom": -1.305, "structure_is_from": "the Materials Project"}, {"formula": "YBi", "space_group": "Fm-3m", "share_of_atoms": 0.5, "formation_energy_eV_per_atom": -1.141, "structure_is_from": "the Materials Project"}], "energy_above_that_mixture_meV_per_atom": 5}, "notes_on_the_results": {"notes": ["The relaxed crystal is itself among the listed phases, one from Alexandria.", "No lower state came from starting with parallel spins.", "It has no gap, as the valence and conduction bands overlap, by at least 0.53 eV.", "With spin–orbit coupling it has no gap, as the valence and conduction bands overlap by at least 1.00 eV. Without it there is none, as they overlap by at least 0.53 eV. The two overlaps come from different k-points, so a change in them needn't all be the coupling's."]}, "run_times": {"relaxation_and_ground_state": ["The learned potential PET-MAD, first guess at the structure, which DFT may not use (4 atoms): 10 s on 4 vCPUs (Intel Xeon).", "Our DFT code, r²SCAN+rVV10 single point, 4 runs (4 atoms): from 6 s (64 k-points, spin-polarised) to 9 s (256 k-points, spin-polarised, light settings) on 4 vCPUs (AMD EPYC), summing to 30 s.", "Our DFT code, r²SCAN+rVV10 relaxation (4 atoms, 256 k-points, 4 steps): 11 s on 4 vCPUs (AMD EPYC).", "Our DFT code, r²SCAN+rVV10 relaxation (4 atoms, 1,728 k-points, 3 steps): 12 s on 16 vCPUs (AMD EPYC).", "Our DFT code, r²SCAN+rVV10 single point with band energies, 2 runs (4 atoms, 392 k-points): 9 s (bands at 8 k-points) and 14 s (bands at 168 k-points) on 4 vCPUs (AMD EPYC).", "Our DFT code, r²SCAN+rVV10 single point with band energies (4 atoms, 392 k-points, bands at 522 k-points): 10 s on 16 vCPUs (AMD EPYC).", "Our DFT code, r²SCAN+rVV10 single point with density of states (4 atoms, 1,323 k-points): 9 s on 16 vCPUs (AMD EPYC).", "Our DFT code, r²SCAN+rVV10+SOC single point with density of states (4 atoms, 1,323 k-points): 17 s on 16 vCPUs (AMD EPYC).", "Our DFT code, r²SCAN+rVV10+SOC single point with band energies (4 atoms, 1,323 k-points, bands at 10 k-points): 14 s on 16 vCPUs (AMD EPYC).", "Together these used 21 vCPU-minutes."]}}